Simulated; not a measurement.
{"material": "rutile TiO₂ with 2 Al for Ti and 1 O vacancy in 16 formula units, with its cations in a quasi-random order, stress-free", "wanted": "its permittivity, soft modes and gap, as a capacitor's dielectric", "series": ["rutile TiO₂ with n times 2 Al for Ti and 1 O vacancy, with its cations in a quasi-random order, stress-free: the share changes"], "method": "Plane-wave PAW DFT in VASP 6.6.1 (a patched build, r10), at 0 K and without spin, in a neutral periodic cell, Ti₁₄Al₂O₃₁. It has a cutoff of 600 eV, mostly the GW potentials, a correction for Pulay stress, and 8 k-points, moved a quarter of a step off Γ. Its cations' order is the one in that cell whose pair correlations are nearest to a random alloy's. The learned potential PET-MAD relaxed all 20 distinct arrangements of its vacancies. It then searched for distortions from 194 shaken starts, and PBEsol relaxed its lowest 5 minima and went on from the lowest. The arrangements had two searches, of which the second and longer favoured symmetric ones, and replaced the first only if PBEsol put it 3 meV per formula unit lower. Each functional relaxed the atoms and the lattice itself, and went on downhill wherever a vibration at Γ was unstable, alone or with a strain, whose stiffness was taken from the learned potential. So only distortions with this cell's period were tried. Force constants are by central differences: along all 138 directions in PBEsol, and along the soft and polar ones (16 in r²SCAN+rVV10 and 16 in the LDA) in the others, with PBEsol's between the rest. Optical permittivities and Born charges are by perturbation theory, which VASP doesn't have for meta-GGAs. So each permittivity that is labelled r²SCAN+rVV10 has that functional's structure and forces, but PBEsol's optical part and Born charges on that structure. For fields of 1 MV/cm, the atoms are relaxed at fixed strain under the field's forces on their zero-field Born charges, with the symmetry that the field leaves. Gaps are on a finer mesh through Γ. A hybrid's is for the r²SCAN+rVV10 structure, as PBEsol's gap there plus the hybrid's change from it on a coarse mesh. The dielectric-dependent hybrid is PBE0 with its share of exact exchange set to 1 over PBEsol's mean optical permittivity there.", "definitions": "Permittivities are relative and at fixed strain, for one domain with classical ions at 0 K, and have no part from moving walls, hopping defects or carriers. a, b and c are the conventional axes of the ideal rutile structure, as this cell deforms them. Where it shears them, values along a, b and c are along the three perpendicular directions that lie nearest to them. A mean is a third of the trace. A numerical range is for every force constant being 0.1 eV/Å² stiffer or softer, and a permittivity is given as over a value where a direction that carries a dipole is too flat to resolve. The permittivity between two fields is the change in electric displacement over the change in field, each applied to the relaxed cell. An axis's soft mode is the lowest transverse vibration that gives at least a tenth of the ions' permittivity along it, or else the one that gives most. Where several give about a tenth, a slight change in the forces can change which that is. A negative frequency is an imaginary one. A polar distortion is one that allows a polarisation which the ions on their ideal sites wouldn't, and may be only a dopant's off-centring. Shifts are from the nearest ideal sites, less the anions' mean shift. Their polarisation has no part from the electrons, and includes that of the atoms that move around a dopant or vacancy, which isn't ferroelectricity. Space groups hold within 0.012 Å, and coordinations are Hoppe's effective ones. A cell's framework is the bonds of the cations on Ti's sites, up to 1.3 times each one's mean length. The cell counts as its phase while it keeps most of the ideal framework's bonds, gains few others, and keeps roughly its shape, so it may be tilted, distorted, or rebuilt around a dopant.", "known_errors": ["Against measurements, where the first method is judged by marks that were set beforehand. In these checks alone, a cell with any polar distortion counts as having a 1/ε of 0, since none of the measured crystals is ferroelectric.", "1/ε of rutile, anatase, SnO₂ and GeO₂ at room temperature, in r²SCAN+rVV10, PBEsol and the LDA: 7 values are off by a mean 27%, 31% and 21%, or with signs −23%, −31% and −19% (mark 20%). That misses.", "1/ε of rutile, titanates and BaZrO₃ under 50 K, in r²SCAN+rVV10, PBEsol and the LDA: 6 values are off by a mean 32%, 49% and 31%, or with signs −27%, −49% and −2.7% (mark 20%). That misses.", "1/ε between undoped oxides or their axes, in r²SCAN+rVV10, PBEsol and the LDA: 20 changes are off by 23%, 24% and 26% of their mean size (mark 50%); the sign is right in 20, 20 and 20 of 20 (mark 80%). That passes. Scored again afterwards, with each polar cell's own permittivity: 20 changes are off by 24%, 26% and 26% of their mean size; the sign is right in 20, 19 and 20 of 20.", "1/ε with doping or alloying, in rutile, perovskites and MgO, where Al in rutile has only a sign, in r²SCAN+rVV10, PBEsol and the LDA: 7 changes are off by 132%, 122% and 136% of their mean size (mark 50%); the sign is right in 8, 5 and 7 of 10 (mark 80%). That misses. Scored again afterwards, with each polar cell's own permittivity: 7 changes are off by 62%, 72% and 63% of their mean size; the sign is right in 8, 6 and 7 of 10.", "SrTiO₃'s permittivity between ±1 MV/cm at room temperature, from a fit that is probably extrapolated, and which of two directions in rutile a field lowers more, in r²SCAN+rVV10, PBEsol and the LDA: 1 value is off by 39%, 54% and 17%, or with signs 39%, 54% and 17% (mark 30%); the sign is right in 1, 1 and 1 of 1 (mark 100%). That misses.", "Undoped oxides' soft modes at room temperature, in r²SCAN+rVV10, PBEsol and the LDA: 11 values are off by a mean 17%, 27% and 15%, or with signs −14%, −27% and −9% (mark 15%). That misses.", "Undoped oxides' lattice constants at room temperature, in r²SCAN+rVV10, PBEsol and the LDA: 12 values are off by a mean 0.2%, 0.3% and 1.2%, or with signs −0.2%, −0.3% and −1.2% (mark 0.5%). That passes.", "Undoped oxides' optical permittivity, which for the first method is PBEsol's on its structure, in r²SCAN+rVV10, PBEsol and the LDA: 7 values are off by a mean 15%, 16% and 15%, or with signs 15%, 16% and 15% (mark 10%). That misses.", "Undoped oxides' gaps, mostly optical ones, in HSE06, the dielectric-dependent hybrid, r²SCAN+rVV10, PBEsol and the LDA: 18 values are off by a mean 8%, 6%, 29%, 42% and 40%, or with signs −2.6%, 3.0%, −29%, −42% and −40% (mark 10%); 11 changes are off by 38%, 20%, 38%, 48% and 43% of their mean size (mark 50%); the sign is right in 10, 11, 10, 9 and 10 of 11 (mark 80%). That passes.", "Undoped rutile TiO₂ is much too soft here. Its permittivity in r²SCAN+rVV10 is about 270 along a and 440 along c, against a measured 90 and 167 at room temperature, and 115 and 251 at 4 K (Samara and Peercy). So it probably turns polar too readily with strain or dopants. In PBEsol even the stress-free crystal distorts, by its vibration at (½, ½, ¼), which the real one doesn't.", "A ferroelectric cell's permittivity is that of one frozen domain. So a dopant or strain that makes it more polar can lower it here, and yet raise it at room temperature, by bringing the Curie point nearer. No such permittivity has a check against measurements.", "A finer k-mesh moved a soft mode's force constant by up to 0.1 eV/Å² in rutile, anatase and SrTiO₃, which is about 3% of a permittivity of 100, and 30% of one of 1,000. Equivalent axes can differ by as much. Four cases were repeated whole on finer meshes, which moved their gaps by under 1%.", "In the first 63 repeats in Quantum ESPRESSO, with other potentials, PBEsol's 1/ε differed by a median 3%. Soft crystals differed more: KTaO₃'s permittivity was about 330 here and 2,500 there, and BaO's 109 and 75.", "A doped cell is one arrangement, and not an average over them. So the arrangement, and the cell's shape, can decide the sign of a change, and of a trend with the share.", "The learned potential slightly favours polar forms. Of the first 135 cells that were searched again from another seed, two ended lower, by 1 and 4 meV per formula unit. "], "doubts": ["Some of these results are doubtful; see the notes after them."], "static_permittivity_along_a_b_c": {"r²SCAN+rVV10": [152, 152, 171], "PBEsol": [134, 134, 247], "LDA": [112, 112, 156]}, "mean_static_permittivity": {"r²SCAN+rVV10": 158, "PBEsol": 172, "LDA": 126}, "principal_static_permittivities": {"r²SCAN+rVV10": [68.0, 171, 236], "PBEsol": [72.4, 191, 252], "LDA": [67.4, 152, 160]}, "optical_permittivity_along_a_b_c": {"PBEsol on the r²SCAN+rVV10 structure": [6.36, 6.36, 7.51], "PBEsol": [6.28, 6.28, 7.46], "LDA": [6.41, 6.41, 7.54]}, "along c (the most polarisable axis in PBEsol)": {"static_permittivity's_numerical_range": {"r²SCAN+rVV10": [161, 183], "PBEsol": [225, 276], "LDA": [148, 165]}, "permittivity_between_fields_of_±1_MV_per_cm": {"r²SCAN+rVV10": 148, "PBEsol": 196, "LDA": 139}, "polarisation_gained_in_each_field_uC_per_cm2": {"r²SCAN+rVV10": [13.81, 12.19], "PBEsol": [19.44, 15.03], "LDA": [12.92, 11.59]}, "energy_stored_in_each_field_J_per_cm3": {"r²SCAN+rVV10": [6.51, 5.64], "PBEsol": [8.23, 6.5], "LDA": [6.15, 5.39]}}, "soft_mode_along_a_b_c_per_cm": {"r²SCAN+rVV10": [60, 60, 81], "PBEsol": [63, 63, 63], "LDA": [70, 70, 88]}, "its_share_of_the_ions'_permittivity": {"r²SCAN+rVV10": [0.62, 0.62, 0.27], "PBEsol": [0.48, 0.48, 0.1], "LDA": [0.47, 0.47, 0.14]}, "the_cell's_lowest_and_highest_optical_vibration_per_cm": {"PBEsol": [63, 857]}, "gap_eV": {"r²SCAN+rVV10": 2.32, "PBEsol": 1.97, "LDA": 1.91, "HSE06": 3.51, "dielectric-dependent hybrid": 3.29}, "dielectric-dependent_hybrid's_share_of_exact_exchange": 0.148, "space_group": {"r²SCAN+rVV10": "Cm, whose arrangement is itself polar", "PBEsol": "Cm, whose arrangement is itself polar", "LDA": "Cm, whose arrangement is itself polar"}, "a_b_c_A": {"r²SCAN+rVV10": [4.56, 4.56, 2.948], "PBEsol": [4.571, 4.571, 2.94], "LDA": [4.528, 4.528, 2.92]}, "angles_deg": {"r²SCAN+rVV10": [90.1, 90.1, 89.1], "PBEsol": [90.1, 90.1, 89.0], "LDA": [90.1, 90.1, 89.1]}, "volume_per_formula_unit_A3": {"r²SCAN+rVV10": 30.64, "PBEsol": 30.71, "LDA": 29.92}, "mean_polar_shift_of_Ti_along_a_b_c_A": {"r²SCAN+rVV10": [-0.002, -0.002, -0.014], "PBEsol": [0.008, 0.008, -0.02], "LDA": [-0.003, -0.003, -0.013]}, "polarisation_of_the_ions'_shifts_by_formal_charges_uC_per_cm2": {"r²SCAN+rVV10": 2.2, "PBEsol": 3.4, "LDA": 2.3}, "what_explains_them_in_r²SCAN+rVV10": {"by_element": {"Ti": {"mean_bond_A": 1.936, "shortest_bond_A": 1.742, "coordination": 5.6, "largest_shift_A": 0.4, "mean_PBEsol_born_charge_along_a_b_c_e": [5.66, 5.66, 6.89]}, "Al": {"mean_bond_A": 1.904, "shortest_bond_A": 1.854, "coordination": 6.0, "largest_shift_A": 0.09, "mean_PBEsol_born_charge_along_a_b_c_e": [3.59, 3.59, 3.87]}, "O": {"largest_shift_A": 0.19, "mean_PBEsol_born_charge_along_a_b_c_e": [-2.79, -2.79, -3.36]}}, "framework's_bonds": {"ideal": 93, "lost": 0, "new": 0}, "cations_on_the_sites_beside_each_anion_vacancy": ["Ti Ti Ti"], "valence_edge": {"over_the_mean_potential_at_the_oxygen_cores_eV": 122.75, "elements'_shares": {"O": 0.98}}, "conduction_edge": {"over_the_mean_potential_at_the_oxygen_cores_eV": 125.07, "elements'_shares": {"Ti": 0.95}}}, "changes": {"from": "rutile TiO₂, stress-free", "1000 over the mean static permittivity": {"r²SCAN+rVV10": 3.2, "PBEsol": 3.7, "LDA": 3.8, "methods_agree_on_the_sign": "yes"}, "the permittivity between fields of ±1 MV/cm along the most polarisable axis": {"r²SCAN+rVV10": -156.0, "PBEsol": -219.0, "LDA": -133.0, "methods_agree_on_the_sign": "yes"}, "the gap, in eV": {"r²SCAN+rVV10": 0.11, "PBEsol": 0.1, "LDA": 0.07, "HSE06": 0.11, "dielectric-dependent hybrid": 0.29, "methods_agree_on_the_sign": "yes"}}, "r²SCAN+rVV10_structure": {"cell_A": [[4.592, 4.592, 5.889], [4.599, 4.599, -5.901], [-4.521, 4.528, -5.895]], "fractional_positions": {"Ti": "0.1216 0.3807 0.9892; 0.0034 0.0022 0.0046; 0.3856 0.1181 0.0161; 0.0255 0.5249 0.5000; 0.3893 0.6467 0.5000; 0.2264 0.2386 0.5000; 0.5874 0.3735 0.5000; 0.4958 0.0064 0.5000; 0.8682 0.0808 0.5000; 0.2498 0.7556 0.9931; 0.6323 0.8699 0.0108; 0.4988 0.5068 0.9954; 0.8695 0.6342 0.9839; 0.7566 0.2487 0.0069", "Al": "0.1294 0.8754 0.5000; 0.7482 0.7396 0.5000", "O": "0.0922 0.0879 0.5000; 0.2099 0.2769 0.6930; 0.4730 0.0317 0.6940; 0.0169 0.4698 0.3070; 0.0993 0.5994 0.9990; 0.2790 0.2257 0.3060; 0.1567 0.1494 0.0071; 0.3493 0.3489 0.9988; 0.6003 0.0985 0.0010; 0.0245 0.9802 0.7958; 0.2762 0.7253 0.8002; 0.1592 0.6635 0.5000; 0.3456 0.8572 0.5000; 0.5307 0.4750 0.8053; 0.2255 0.7803 0.1947; 0.3885 0.4104 0.5000; 0.5998 0.5934 0.5000; 0.7788 0.2267 0.7998; 0.4790 0.5265 0.2002; 0.6587 0.1590 0.5000; 0.7287 0.2760 0.2042; 0.9760 0.0254 0.1998; 0.7262 0.7757 0.6906; 0.9667 0.5200 0.6915; 0.5356 0.9663 0.3094; 0.4024 0.9034 0.9982; 0.7752 0.7115 0.3085; 0.6495 0.6565 0.9929; 0.8505 0.8477 0.0012; 0.9042 0.4015 0.0018; 0.9065 0.8805 0.5000"}}, "notes_on_the_results": {"doubts": ["In r²SCAN+rVV10, PBEsol and the LDA the cell is polar, so its permittivity may be a frozen ferroelectric's, and far from that at room temperature."]}, "run_times": ["a search with the learned potential PET-MAD, 6 runs (10 to 47 atoms): 32 to 296 s each on 16 vCPUs (AMD EPYC, Intel Xeon).", "a search with the learned potential PET-MAD, 4 runs (47 atoms): 249 to 430 s each on 32 vCPUs (AMD EPYC).", "PBEsol relaxation in VASP, 19 runs (47 atoms): 92 to 1,246 s each on 32 vCPUs (AMD EPYC, Intel Xeon).", "PBEsol forces on displaced atoms in VASP, 24 runs (47 atoms): 882 to 3,224 s each on 32 vCPUs (AMD EPYC, Intel Xeon).", "r²SCAN+rVV10 relaxation in VASP, 6 runs (47 atoms): 443 to 1,585 s each on 32 vCPUs (AMD EPYC).", "PBEsol permittivity and Born charges by perturbation theory in VASP, 3 runs (47 atoms): 1,575 to 2,452 s each on 32 vCPUs (AMD EPYC).", "r²SCAN+rVV10 forces on displaced atoms in VASP, 15 runs (47 atoms): 683 to 1,956 s each on 32 vCPUs (AMD EPYC, Intel Xeon).", "r²SCAN+rVV10 relaxation under constant forces in VASP, 4 runs (47 atoms): 1,459 to 2,577 s each on 32 vCPUs (AMD EPYC, Intel Xeon).", "r²SCAN+rVV10 levels on a fine mesh in VASP (47 atoms): 966 s on 32 vCPUs (Intel Xeon).", "PBEsol relaxation under constant forces in VASP, 3 runs (47 atoms): 321 to 1,288 s each on 32 vCPUs (AMD EPYC).", "PBEsol levels on a fine mesh in VASP, 5 runs (47 atoms): 761 to 1,070 s each on 32 vCPUs (AMD EPYC).", "LDA relaxation in VASP, 4 runs (47 atoms): 174 to 1,023 s each on 32 vCPUs (AMD EPYC, Intel Xeon).", "LDA forces on displaced atoms in VASP, 11 runs (47 atoms): 139 to 2,639 s each on 32 vCPUs (AMD EPYC, Intel Xeon).", "LDA permittivity and Born charges by perturbation theory in VASP (47 atoms): 2,129 s on 32 vCPUs (AMD EPYC).", "LDA relaxation under constant forces in VASP, 2 runs (47 atoms): 384 to 845 s each on 32 vCPUs (AMD EPYC, Intel Xeon).", "LDA levels on a fine mesh in VASP (47 atoms): 683 s on 32 vCPUs (AMD EPYC).", "HSE06 single point in VASP, 6 runs (10 to 47 atoms): 59 to 1,363 s each on 32 vCPUs (AMD EPYC, Intel Xeon).", "dielectric-dependent hybrid single point in VASP (47 atoms): 1,517 s on 32 vCPUs (Intel Xeon).", "PBEsol relaxation in VASP, 6 runs (10 to 24 atoms): 11 to 577 s each on 16 vCPUs (AMD EPYC, Intel Xeon).", "PBEsol forces on displaced atoms in VASP, 8 runs (24 atoms): 512 to 931 s each on 16 vCPUs (AMD EPYC, Intel Xeon).", "r²SCAN+rVV10 relaxation in VASP, 2 runs (10 to 24 atoms): 203 to 1,492 s each on 16 vCPUs (AMD EPYC).", "PBEsol permittivity and Born charges by perturbation theory in VASP (24 atoms): 1,226 s on 16 vCPUs (AMD EPYC).", "r²SCAN+rVV10 forces on displaced atoms in VASP, 2 runs (24 atoms): 730 to 773 s each on 16 vCPUs (Intel Xeon).", "LDA relaxation in VASP, 2 runs (10 to 24 atoms): 18 to 877 s each on 16 vCPUs (AMD EPYC, Intel Xeon).", "LDA forces on displaced atoms in VASP (24 atoms): 286 s on 16 vCPUs (Intel Xeon).", "PBEsol levels on a fine mesh in VASP, 2 runs (10 to 24 atoms): 49 to 295 s each on 16 vCPUs (AMD EPYC, Intel Xeon)."]}